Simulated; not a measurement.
{"material": "amorphous SiO₂/largely crystalline HfO₂ with an oxide layer of 75% Zr and 25% Hg", "family": "dipole layers between amorphous silica and largely crystalline hafnia", "design": {"dopant": "Zr", "codopant": "Hg", "share": 25}, "added_cations_1e14_per_cm2": {"Hg": 1.81, "Zr": 5.44}, "method": "Learned potentials made this structure. NEP89 quenched the two films, and PET-MAD relaxed them, and then, with every mass set to 25 u, melted the middle of the stack at 5000 K, held it at 3200 K for 4.5 ps, cooled it to 1400 K in 9 ps and then to 100 K, and relaxed it. r²SCAN at 500 eV (PAW, Γ point, dipole correction) then relaxed it for up to 12 steps, towards 0.12 eV/Å. Atoms tagged 0 stayed where the potentials put them, and those tagged 2 moved as one body. The undoped stacks' and crystalline oxides' values were calculated beforehand in the DFT code, with the same PAW files. A threshold shift is the vacuum step of a blank, which is the same stack with a layer of HfO₂, less this stack's.", "check_against_measurements": "This method missed its check: for six elements, differences between mean shifts were 0.32 V off, where 0.25 was allowed and predicting no change gives 0.44. That supports a large change's direction, and not its size. The other quantities are unchecked. No measured shift was compared for Hg. No measured shift was compared for Zr.", "limits": "There is no silicon channel, gate metal or fixed charge, and the layer was put at the interface by hand. The potentials have no explicit long-range electrostatics. PET-MAD's energies favour large dipoles more than r²SCAN's do, so it probably exaggerates differences between layers. The slab's free faces can set its gap. The melt's height is fixed by an assumed volume for each oxide, which the added thickness mostly repeats.", "note": "This is one small glass. Its step scatters from glass to glass by 0.6 to 1.2 V, depending on the layer, so only the mean of many is a prediction. A state's shares are as the DFT code divides it among the atoms, and another division would give other shares.", "zero_of_the_shifts": "The blank only adds HfO₂ to HfO₂, which should shift nothing, yet its vacuum step lies 0.26 ± 0.05 V from that of the stack with no layer, for an unknown cause. So the zero of these shifts is unsure by about that much, and those from the blank were mostly more negative than the measured ones.", "threshold_shift_of_all_cells_V": {"mean": -0.465, "standard_error": 0.078, "cells": 104, "mean_from_the_stack_with_no_layer": -0.166}, "r2SCAN": {"vacuum_step_hafnia_less_silica_eV": -0.229, "slab_gap_eV": 3.035, "highest_filled_state_shares": {"O": 0.95, "Si": 0.0, "Hf": 0.04, "Zr": 0.01, "Hg": 0.0}, "lowest_empty_state_shares": {"O": 0.51, "Si": 0.05, "Hf": 0.03, "Zr": 0.03, "Hg": 0.38}, "threshold_shift_V": -1.16, "largest_force_left_eV_per_angstrom": 0.088, "dopants": {"Hg": {"effective_coordination_number": 2.4, "oxygen_bond_angstrom": 2.068, "share_of_its_oxygens_on_Si": 0.8, "share_of_its_oxygens_on_Hf": 0.4}, "Zr": {"effective_coordination_number": 4.75, "oxygen_bond_angstrom": 2.045, "share_of_its_oxygens_on_Si": 0.28, "share_of_its_oxygens_on_Hf": 0.64}}, "Si_O_Si_bridges": 41, "oxygens_on_one_Si": 14, "O_O_bonds": 0}, "structure_from_the_learned_potentials": {"cell_angstrom": [10.5, 10.5, 29.0], "elements": "O O O Si O O Si Si O O O O O O Si O O Si Si O O O Si O O Si Si Si Si O O O Si Si O O O O O O O O O Si O Si O O O O O O Si Si Si O Si O Si O Si O O Si O Si Si O O O O O O O Hf O O O Hf O O O Hf O O O O Hf Hf Hf O Hf Hf Hf O Hf Hf O Hf O Hf Hf O O O Hf Hf O O O O O Hf O O O Hf O O O Hf Hf O Hf O Hf Hf O O O O O O O O O Hf O O O O O O O Zr Hg O O O O Zr O O Zr Zr Zr Zr O O O O O O Hg O O", "tags": "0010101110110011100001100000111101010111100011001100110001111111000011002121222112111212221121211121112122122111121222122221211111122211222212121111111111111111111111", "positions_angstrom": [[1.993, 1.491, 8.782], [4.124, 2.274, 7.385], [1.626, 0.119, 13.563], [9.264, 4.665, 5.861], [8.968, 9.059, 9.974], [5.684, 2.677, 5.354], [4.475, 10.069, 9.446], [4.426, 2.412, 10.811], [8.161, 0.831, 10.411], [8.797, 4.752, 7.416], [7.253, 7.972, 11.82], [0.716, 5.814, 9.783], [2.145, 7.383, 7.845], [10.11, 0.345, 8.538], [6.604, 5.811, 9.977], [9.793, 0.744, 12.62], [3.584, 3.342, 9.729], [0.971, 0.713, 7.775], [4.201, 2.12, 5.779], [4.209, 0.537, 5.417], [8.827, 8.846, 5.87], [3.601, 2.24, 12.188], [8.682, 10.405, 9.152], [0.707, 1.694, 6.492], [6.186, 9.282, 5.85], [2.077, 8.446, 6.613], [9.853, 7.606, 6.18], [4.667, 9.713, 6.238], [5.712, 7.826, 19.232], [3.412, 6.182, 17.804], [7.736, 6.871, 9.495], [6.516, 4.731, 8.79], [0.854, 7.152, 8.81], [7.443, 3.538, 11.131], [7.365, 2.613, 7.484], [5.938, 2.966, 11.096], [4.688, 10.034, 7.827], [4.746, 8.013, 12.677], [1.589, 6.684, 12.356], [0.904, 8.121, 10.141], [3.042, 9.522, 9.928], [10.065, 7.369, 7.807], [2.804, 2.816, 5.206], [7.881, 3.848, 8.402], [4.721, 1.056, 9.998], [8.335, 1.087, 12.035], [1.689, 9.894, 7.217], [1.978, 3.761, 7.483], [9.554, 7.046, 11.556], [5.308, 6.62, 10.495], [3.549, 8.567, 5.937], [7.71, 10.076, 7.874], [4.933, 7.657, 14.297], [0.636, 6.815, 11.117], [2.926, 2.761, 8.352], [8.186, 3.61, 5.188], [1.425, 3.113, 6.098], [5.594, 9.181, 10.268], [8.406, 7.764, 10.645], [4.468, 1.063, 14.769], [5.63, 7.992, 11.343], [8.346, 2.77, 12.23], [7.138, 0.578, 12.96], [10.462, 10.465, 13.924], [9.304, 6.249, 5.444], [7.235, 2.443, 5.862], [7.643, 9.903, 6.263], [7.726, 0.898, 5.572], [8.431, 3.39, 9.819], [0.951, 3.055, 13.664], [0.268, 4.088, 5.527], [0.856, 7.983, 5.629], [8.286, 4.807, 23.76], [9.194, 5.432, 13.585], [1.741, 3.054, 23.384], [1.248, 3.137, 17.833], [8.283, 1.307, 23.755], [0.27, 10.055, 21.998], [9.656, 8.304, 22.285], [8.503, 8.203, 18.108], [8.893, 7.388, 15.656], [0.268, 3.056, 21.996], [7.287, 8.275, 16.473], [6.879, 8.643, 20.018], [9.635, 8.281, 20.174], [2.993, 10.062, 21.8], [6.244, 2.097, 16.679], [1.742, 10.055, 23.386], [1.742, 6.553, 23.38], [6.993, 6.554, 23.388], [9.214, 2.707, 17.991], [2.641, 3.161, 19.519], [4.408, 8.307, 22.282], [0.27, 8.505, 18.292], [3.036, 8.307, 23.752], [2.986, 10.17, 19.583], [2.658, 6.375, 19.617], [4.297, 8.178, 20.001], [6.989, 3.054, 23.384], [7.816, 2.816, 14.884], [8.376, 10.002, 19.652], [8.265, 2.784, 19.751], [0.593, 1.306, 23.812], [1.658, 9.686, 17.203], [3.036, 4.804, 23.75], [9.656, 1.305, 22.284], [0.548, 1.254, 17.272], [5.845, 8.308, 23.812], [5.518, 3.054, 21.994], [4.154, 1.425, 20.14], [8.469, 5.442, 17.883], [7.2, 10.102, 15.848], [2.702, 2.139, 14.059], [2.995, 6.556, 21.796], [3.265, 3.898, 14.9], [5.521, 6.556, 21.998], [4.403, 1.304, 22.284], [0.595, 4.808, 23.81], [1.81, 8.451, 19.603], [8.244, 10.055, 21.801], [6.991, 10.055, 23.384], [9.654, 4.805, 22.285], [8.286, 8.305, 23.758], [5.428, 1.894, 18.479], [0.595, 8.302, 23.811], [10.412, 4.659, 18.109], [8.23, 6.606, 19.559], [1.402, 4.789, 19.694], [3.879, 4.802, 20.196], [6.122, 5.026, 16.38], [4.25, 0.107, 17.946], [8.243, 6.555, 21.802], [0.27, 6.554, 21.99], [5.844, 4.805, 23.809], [9.434, 1.222, 20.277], [9.272, 4.725, 20.082], [4.407, 4.805, 22.28], [5.842, 1.304, 23.811], [2.989, 3.05, 21.797], [3.035, 1.306, 23.76], [7.032, 1.006, 19.39], [8.24, 3.058, 21.8], [9.81, 10.35, 18.154], [5.522, 10.056, 21.992], [9.604, 3.628, 14.205], [2.409, 5.282, 13.562], [6.682, 3.492, 18.782], [0.566, 6.572, 18.02], [6.572, 7.614, 14.543], [9.927, 8.948, 13.727], [8.662, 7.327, 13.79], [6.302, 6.32, 19.384], [10.204, 0.751, 15.324], [7.632, 3.818, 16.8], [6.523, 1.146, 14.871], [3.383, 10.277, 16.175], [4.208, 4.95, 16.501], [4.249, 6.295, 14.784], [5.675, 8.164, 17.654], [7.235, 5.123, 11.334], [3.955, 3.266, 17.959], [4.225, 8.852, 15.106], [9.787, 4.217, 16.063], [2.296, 10.004, 11.714], [2.182, 1.401, 15.936], [1.734, 1.114, 19.178]]}, "structure_after_r2SCAN": {"cell_angstrom": [10.5, 10.5, 29.0], "elements": "O O O Si O O Si Si O O O O O O Si O O Si Si O O O Si O O Si Si Si Si O O O Si Si O O O O O O O O O Si O Si O O O O O O Si Si Si O Si O Si O Si O O Si O Si Si O O O O O O O Hf O O O Hf O O O Hf O O O O Hf Hf Hf O Hf Hf Hf O Hf Hf O Hf O Hf Hf O O O Hf Hf O O O O O Hf O O O Hf O O O Hf Hf O Hf O Hf Hf O O O O O O O O O Hf O O O O O O O Zr Hg O O O O Zr O O Zr Zr Zr Zr O O O O O O Hg O O", "tags": "0010101110110011100001100000111101010111100011001100110001111111000011002121222112111212221121211121112122122111121222122221211111122211222212121111111111111111111111", "positions_angstrom": [[1.993, 1.491, 8.782], [4.124, 2.274, 7.385], [1.518, -0.12, 13.439], [9.264, 4.665, 5.861], [8.97, 9.024, 9.964], [5.684, 2.677, 5.354], [4.454, 10.048, 9.432], [4.382, 2.382, 10.798], [8.114, 0.819, 10.323], [8.797, 4.752, 7.416], [7.212, 7.88, 11.722], [0.709, 5.752, 9.681], [2.145, 7.383, 7.845], [10.11, 0.345, 8.538], [6.558, 5.788, 9.886], [9.668, 0.624, 12.559], [3.564, 3.345, 9.728], [0.971, 0.713, 7.775], [4.201, 2.12, 5.779], [4.209, 0.537, 5.417], [8.827, 8.846, 5.87], [3.568, 2.17, 12.162], [8.687, 10.372, 9.136], [0.707, 1.694, 6.492], [6.186, 9.282, 5.85], [2.077, 8.446, 6.613], [9.853, 7.606, 6.18], [4.667, 9.713, 6.238], [5.628, 7.436, 19.028], [3.364, 5.845, 17.626], [7.701, 6.837, 9.391], [6.486, 4.69, 8.722], [0.854, 7.152, 8.81], [7.386, 3.52, 11.11], [7.365, 2.613, 7.484], [5.895, 2.936, 11.052], [4.688, 10.034, 7.827], [4.695, 7.808, 12.568], [1.458, 6.409, 12.341], [0.896, 8.031, 10.199], [3.021, 9.45, 9.835], [10.065, 7.369, 7.807], [2.804, 2.816, 5.206], [7.881, 3.848, 8.402], [4.657, 1.038, 9.964], [8.226, 0.996, 11.952], [1.689, 9.894, 7.217], [1.978, 3.761, 7.483], [9.48, 6.872, 11.419], [5.258, 6.613, 10.323], [3.549, 8.567, 5.937], [7.71, 10.076, 7.874], [4.89, 7.307, 14.148], [0.58, 6.65, 11.075], [2.926, 2.761, 8.352], [8.186, 3.61, 5.188], [1.425, 3.113, 6.098], [5.568, 9.18, 10.265], [8.372, 7.703, 10.561], [4.358, 0.697, 14.593], [5.595, 7.924, 11.257], [8.245, 2.67, 12.177], [7.005, 0.414, 12.782], [10.353, 10.223, 13.777], [9.304, 6.249, 5.444], [7.235, 2.443, 5.862], [7.643, 9.903, 6.263], [7.726, 0.898, 5.572], [8.425, 3.419, 9.825], [0.901, 2.775, 13.527], [0.268, 4.088, 5.527], [0.856, 7.983, 5.629], [8.206, 4.411, 23.549], [9.162, 5.144, 13.419], [1.662, 2.658, 23.173], [1.182, 2.781, 17.69], [8.204, 0.912, 23.544], [0.19, 9.66, 21.787], [9.577, 7.909, 22.074], [8.421, 7.834, 17.915], [8.906, 7.162, 15.476], [0.188, 2.661, 21.786], [7.222, 7.947, 16.292], [6.814, 8.21, 19.834], [9.559, 7.884, 19.964], [2.913, 9.666, 21.59], [6.08, 1.835, 16.46], [1.662, 9.659, 23.175], [1.663, 6.158, 23.168], [6.913, 6.159, 23.176], [9.156, 2.328, 17.78], [2.574, 2.804, 19.353], [4.329, 7.911, 22.071], [0.201, 8.12, 18.088], [2.957, 7.911, 23.541], [2.914, 9.787, 19.38], [2.552, 6.014, 19.427], [4.219, 7.797, 19.791], [6.909, 2.659, 23.173], [7.791, 2.466, 14.766], [8.295, 9.608, 19.451], [8.204, 2.386, 19.546], [0.514, 0.91, 23.601], [1.606, 9.283, 17.03], [2.957, 4.409, 23.539], [9.576, 0.909, 22.074], [0.448, 0.92, 17.143], [5.765, 7.913, 23.601], [5.438, 2.658, 21.783], [4.086, 1.054, 19.932], [8.425, 5.098, 17.691], [7.106, 9.783, 15.681], [2.633, 1.87, 14.008], [2.915, 6.161, 21.585], [3.143, 3.598, 14.876], [5.441, 6.161, 21.787], [4.324, 0.909, 22.073], [0.516, 4.412, 23.599], [1.725, 8.083, 19.422], [8.164, 9.66, 21.59], [6.912, 9.66, 23.173], [9.574, 4.41, 22.074], [8.207, 7.909, 23.547], [5.35, 1.528, 18.289], [0.516, 7.907, 23.6], [10.361, 4.308, 17.951], [8.128, 6.23, 19.379], [1.32, 4.417, 19.546], [3.794, 4.428, 19.984], [6.115, 4.736, 16.188], [4.185, -0.255, 17.748], [8.163, 6.16, 21.591], [0.191, 6.159, 21.779], [5.764, 4.409, 23.598], [9.357, 0.824, 20.064], [9.192, 4.331, 19.876], [4.328, 4.409, 22.069], [5.763, 0.909, 23.6], [2.91, 2.655, 21.586], [2.955, 0.911, 23.549], [6.967, 0.61, 19.131], [8.161, 2.663, 21.589], [9.744, 9.959, 17.97], [5.443, 9.66, 21.78], [9.561, 3.326, 14.062], [2.313, 5.002, 13.517], [6.624, 3.115, 18.594], [0.571, 6.193, 17.843], [6.532, 7.255, 14.376], [9.831, 8.726, 13.484], [8.615, 7.031, 13.631], [6.207, 5.923, 19.147], [10.118, 0.445, 15.202], [7.57, 3.483, 16.634], [6.422, 0.834, 14.729], [3.288, 9.904, 16.007], [4.2, 4.586, 16.4], [4.234, 5.91, 14.56], [5.613, 7.816, 17.459], [7.143, 5.11, 11.276], [3.893, 2.922, 17.788], [4.181, 8.461, 15.002], [9.768, 3.906, 15.901], [2.23, 9.862, 11.611], [2.105, 1.062, 15.826], [1.658, 0.725, 18.992]]}, "run_times": ["melt and quench of 2 cells with the learned potential PET-MAD, 64 runs (166 atoms): 2,075 to 6,027 s each on 4 vCPUs (AMD EPYC, Intel Xeon).", "r²SCAN relaxation, 120 runs (166 atoms): 161 to 1,134 s each on 16 vCPUs (AMD EPYC, Intel Xeon).", "HSE06 single point, 3 runs (166 atoms): 475 to 554 s each on 16 vCPUs (AMD EPYC)."]}